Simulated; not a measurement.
{"formula": "RbAsH2", "space_group": "Pmmn", "property": "relaxed structure and formation energy", "method": {"name": "r²SCAN", "program": "dft", "known_error": "On compounds other than oxides and halides in our tests, it missed measured formation enthalpies by 0.06 eV per atom and volumes by 1.6% on average. Its competing phases and elements may have used any of our builds. Put on one zero, their energies agreed within 0.13 meV per atom in nine of ten, but about one magnetic run in fifty ended in another state."}, "notes": ["A learned potential took the relaxation's first steps, and DFT finished it. No distortion of lower symmetry was looked for, except any that an order of spins or orbitals brings, so the crystal may be unstable against one.", "The hull is built from a list of measured and predicted phases of these elements, in the same method. Most of those were relaxed by a learned potential and then loosely by DFT, which in a few left the potential's cell as it was.", "The formation energy leaves out zero-point energy, which matters with so much hydrogen.", "The formation energy is relative to bcc Rb, black As (not its usual form) and H₂ molecules.", "The gap in r²SCAN is typically 20 to 30% too narrow, by our tests."], "structure": {"origin_choice": 2, "cell": {"a": 4.634, "b": 5.719, "c": 7.408}, "sites": [["Rb", "2a", 0.25, 0.25, 0.2458], ["As", "2a", 0.25, 0.25, 0.7665], ["H", "4f", 0.0138, 0.25, 0.6232]], "relaxed_in": "r²SCAN", "before_relaxation": {"source": "a calculated one from the Alexandria database", "space_group": "Pmmn", "origin_choice": 2, "cell": {"a": 4.605, "b": 5.749, "c": 7.448}, "sites": [["Rb", "2a", 0.25, 0.25, 0.2453], ["As", "2a", 0.25, 0.25, 0.7695], ["H", "4f", 0.0099, 0.25, 0.624]]}}, "values": {"formation_energy_eV_per_atom": -0.302, "energy_above_hull_meV_per_atom": 0, "cohesive_energy_eV_per_atom": 2.37, "band_gap_eV": 2.04, "gap_is_direct": true, "least_direct_gap_eV": 2.04, "density_g_per_cm3": 2.75, "volume_Å3_per_atom": 24.54, "magnetic_order": "none", "dimensions_of_bonding": 3, "is_polar": false, "nearest_neighbours_Å": {"As–H": 1.52, "Rb–H": 3.0}, "neighbours": {"Rb": "6 H (2 at 3.00 and 4 at 3.26 Å) and 5 As (1 at 3.55 and 4 at 3.68 Å) [1 more As at 3.86 Å]", "As": "2 H at 1.52 Å (92° apart) and 5 Rb (1 at 3.55 and 4 at 3.68 Å)", "H": "1 As at 1.52 Å and 3 Rb (1 at 3.00 and 2 at 3.26 Å)"}, "lowest_mixture_of_other_formulas": [{"formula": "H2", "share_of_atoms": 0.438}, {"formula": "Rb2As3", "space_group": "Fmmm", "share_of_atoms": 0.312, "formation_energy_eV_per_atom": -0.547, "structure_is_from": "the Materials Project"}, {"formula": "Rb2AsH", "space_group": "Cmcm", "share_of_atoms": 0.25, "formation_energy_eV_per_atom": -0.466, "structure_is_by_analogy": true}], "energy_above_that_mixture_meV_per_atom": -14}, "notes_on_the_results": {"notes": ["Another structure of this formula, one from our own calculations in space group C2, lies 3 meV per atom below the crystal, which counts as a tie, and its volume is about 4% smaller.", "The relaxed crystal is itself among the listed phases, one from Alexandria.", "No moments survive from a start with parallel spins.", "The band gap is direct, at Γ."]}, "run_times": {"relaxation_and_ground_state": ["The learned potential PET-MAD, first guess at the structure, which DFT may not use (8 atoms): 11 s on 4 vCPUs (Intel Xeon).", "r²SCAN single point (8 atoms, 48 k-points, spin-polarised): 5 s on 4 vCPUs (AMD EPYC 9R45).", "r²SCAN relaxation, 3 runs (8 atoms): from 10 s (54 k-points, 5 steps) to 12 s (200 k-points, 2 steps) on 4 vCPUs (Intel Xeon 6975P-C), summing to 33 s.", "r²SCAN single point with band energies (8 atoms, 54 k-points, bands at 87 k-points): 2 s on one H100 GPU.", "r²SCAN single point with band energies (8 atoms, 54 k-points, bands at 15 k-points): 5 s on 4 vCPUs (AMD EPYC 9R45).", "Together these used 3.6 vCPU-minutes and 2 s of an H100."]}}